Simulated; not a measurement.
{"formula": "KAc2AlO5", "space_group": "I4/mcm", "property": "effective masses", "method": {"name": "r²SCAN without spin–orbit coupling or phonons, as the bare bands' conductivity masses, averaged over each edge's carriers at 300 K", "program": "The DFT code and BoltzTraP2 26.3.1", "known_error": "In our tests against HSE06 with spin–orbit coupling, r²SCAN's mean masses were 8% off for the electrons of 12 semiconductors and 13% off for the holes of nine, which were mostly too light."}, "notes": ["A carrier's mass is the harmonic mean over directions.", "The distance to the next band is the least at one k-point, among the states within 0.1 eV of the edge.", "Spin–orbit coupling on its heavy atoms can change the masses markedly.", "The remaining notes are on the crystal's structure and ground state.", "The gap in r²SCAN is typically 20 to 30% too narrow, by our tests.", "With spin–orbit coupling a gap in r²SCAN is usually too narrow, so it needn't be nearer the real one than the gap without."], "structure": {"cell": {"a": 7.22, "c": 11.052}, "sites": [["K", "4a", 0, 0, 0.25], ["Al", "4b", 0, 0.5, 0.25], ["Ac", "8h", 0.1851, 0.6851, 0], ["O", "4c", 0, 0, 0], ["O", "16l", 0.1293, 0.6293, 0.3567]], "relaxed_in": "r²SCAN", "starting_structure": "a calculated one from the Alexandria database"}, "values": {"electron_mass_mₑ": 0.49, "electron_masses_by_direction_mₑ": {"in the ab plane": 0.48, "along c": 0.51}, "electron_density_of_states_mass_mₑ": 0.47, "effective_density_of_conduction_states_at_300_K_per_cm3": 8.1e+18, "conduction_bottom_at": "Γ", "distance_to_the_next_conduction_band_eV": 0.28, "hole_mass_mₑ": 1.2, "hole_masses_by_direction_mₑ": {"in the ab plane": 0.8, "along c": 16}, "hole_density_of_states_mass_mₑ": 5.0, "effective_density_of_valence_states_at_300_K_per_cm3": 2.8e+20, "valence_top_at": "Γ", "distance_to_the_next_valence_band_eV": 0.0}, "ground_state": {"method": "r²SCAN", "program": "dft", "energy_above_hull_meV_per_atom": 43, "magnetic_order": "none"}, "notes_on_the_results": {"notes": ["Two bands meet at the valence top, to within 5 meV."]}, "run_times": {"this_property": ["r²SCAN single point with band energies, 2 runs (18 atoms, 32 k-points): 18 s (bands at 1 k-point) and 36 s (bands at 27 k-points) on 4 vCPUs (Intel Xeon).", "r²SCAN single point with band energies, 5 runs (18 atoms, 32 k-points): from 26 s (bands at 158 k-points) to 61 s (bands at 320 k-points) on 16 vCPUs (Intel Xeon), summing to 3.5 min.", "BoltzTraP2, band interpolation and Boltzmann transport (18 atoms, 7 bands, 650 irreducible k-points): 14 s on 4 vCPUs (Intel Xeon).", "Together these used 61 vCPU-minutes."]}}